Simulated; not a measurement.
{"formula": "SrS", "space_group": "Fm-3m", "property": "relaxed structure and formation energy", "method": {"name": "r²SCAN+rVV10", "program": "dft", "known_error": "On compounds with a large volume per atom in our tests, it missed measured formation enthalpies by 0.06 eV per atom and volumes by 1.7% on average. Its competing phases and elements may have used any of our builds. Put on one zero, their energies agreed within 0.13 meV per atom in nine of ten, but about one magnetic run in fifty ended in another state."}, "notes": ["A learned potential took the relaxation's first steps, and DFT finished it. No distortion of lower symmetry was looked for, except any that an order of spins or orbitals brings, so the crystal may be unstable against one.", "The hull is built from a list of measured and predicted phases of these elements, in the same method. Most of those were relaxed by a learned potential and then loosely by DFT, which in a few left the potential's cell as it was.", "The gap in r²SCAN+rVV10 is typically 20 to 30% too narrow, by our tests."], "values": {"formation_energy_eV_per_atom": -2.489, "energy_above_hull_meV_per_atom": 0, "cohesive_energy_eV_per_atom": 5.0, "band_gap_eV": 2.85, "gap_is_direct": false, "least_direct_gap_eV": 3.33, "density_g_per_cm3": 3.65, "volume_Å3_per_atom": 27.22, "magnetic_order": "none", "dimensions_of_bonding": 3, "is_polar": false, "nearest_neighbours_Å": {"Sr–S": 3.01}, "neighbours": {"Sr": "6 S at 3.01 Å [SrS₆ octahedron]", "S": "6 Sr at 3.01 Å"}, "lowest_mixture_of_other_formulas": [{"formula": "Sr6S5", "space_group": "C2/m", "share_of_atoms": 0.688, "formation_energy_eV_per_atom": -2.222, "structure_is_from": "Alexandria"}, {"formula": "Sr2S3", "space_group": "Pnma", "share_of_atoms": 0.312, "formation_energy_eV_per_atom": -1.841, "structure_is_by_analogy": true}], "energy_above_that_mixture_meV_per_atom": -387}, "measured": ["Measured at an unlisted temperature: a = 6.019 Å (Rutt et al., Chemical Communications, 2006; COD 7101265). The relaxed volume is 0.1% smaller.", "The measured enthalpy of formation is −2.45 eV per atom, at 298 K, taken here to be of the form with space group Fm-3m (quoted by Stevanović et al., Physical Review B, 2012).", "The measured band gap is 4.32 eV, at an unstated temperature, taken here to be of the form with space group Fm-3m (quoted by Chaudhry et al., arXiv:1401.2177, 2014).", "The measured bulk modulus is 58 GPa (quoted by Varshney et al., Journal of Theoretical and Applied Physics, 2016).", "The measured hardness is 2.07 GPa, a Vickers hardness, under 0.2 N, by microindentation, on grains in a two-phase polycrystal (Kertman, 2019).", "The measured heat capacity is 24.35 J/(K·mol of atoms), at 298.15 K (quoted by the CRC Handbook of Chemistry and Physics, 2000).", "The measured standard entropy is 34.1 J/(K·mol of atoms), at 298.15 K (quoted by the CRC Handbook of Chemistry and Physics, 2000).", "The measured refractive index is 2.107, for light of 589 nm, at room temperature (quoted by Wikipedia).", "A measured enthalpy of formation is usually for about 298 K, and from the elements in their standard states. It includes zero-point motion and the heat that the compound and its elements take up from 0 K, which a calculated formation energy leaves out.", "A measured gap includes the effects of vibrations and of spin–orbit coupling, which usually narrow it, and an optical one is lower again by the exciton's binding. Where the gap is indirect, a value that isn't said to be direct or indirect may be the lowest direct gap.", "Measured: band gap 4.3 eV (rock salt, indirect).", "Measured: cohesive energy 218.4 kcal/mol (experimental atomization energy per formula unit).", "Measured: cohesive energy 212 kcal/mol (0 K).", "Measured: cohesive energy 226 kcal/mol (298 K).", "Measured: density 3.7 g/cm³ (NaCl type).", "Measured: density 3.64 g/cm³ (pycnometry).", "Measured: formation enthalpy -473 kJ/mol, or -2.45 eV/atom (298 K).", "Measured: formation enthalpy -473 kJ/mol (298 K, thermochemical tables).", "Measured: formation enthalpy -108.1 kcal/mol (NaCl type).", "Measured: smallest direct gap 4.83 eV (NaCl type, single crystal, 2 K, direct gap at X point).", "Measured: smallest direct gap 4.83 eV (NaCl structure, 2 K, at X).", "Measured: volume 27.14 Å³/atom (diffraction).", "Measured: volume 27.26 Å³/atom (diffraction)."], "structure": {"cell": {"a": 6.016}, "sites": [["Sr", "4a", 0, 0, 0], ["S", "4b", 0.5, 0.5, 0.5]], "relaxed_in": "r²SCAN+rVV10", "before_relaxation": {"source": "a measured one from the Crystallography Open Database", "space_group": "Fm-3m", "cell": {"a": 6.019}, "sites": [["Sr", "4a", 0, 0, 0], ["S", "4b", 0.5, 0.5, 0.5]]}}, "notes_on_the_results": {"notes": ["Through its 6 S, Sr shares edges with 12 Sr, and corners with 6 Sr (Sr–S–Sr 180°).", "The formation energy is relative to fcc Sr (ferromagnetic in r²SCAN+rVV10, unlike the real metal; the moments lower that metal by about 8 meV per Sr atom) and orthorhombic S₈.", "Learned potentials relaxed some other structures of this formula and put them higher, and DFT didn't calculate them. The nearest are in space groups P6_3/mmc and Pm-3m, and are estimated to lie about 175 and 285 meV per atom higher.", "The relaxed crystal is itself among the listed phases, one from the Materials Project, and the Materials Project or the COD lists a sample in its space group.", "No moments survive from a start with parallel spins.", "The band gap is indirect, from Γ to X. The least direct gap lies at X."]}, "run_times": {"relaxation_and_ground_state": ["r²SCAN+rVV10 single point, 2 runs (2 atoms): 5 s (9×9×9 k-mesh) and 6 s (6×6×6 k-mesh, spin-polarised) on 4 vCPUs (AMD EPYC).", "r²SCAN+rVV10 relaxation (2 atoms, 6×6×6 k-mesh, 4 steps): 5 s on 4 vCPUs (AMD EPYC).", "r²SCAN+rVV10 single point with band energies, 2 runs (2 atoms, 6×6×6 k-mesh): 4 s (bands at 46 k-points) and 4 s (bands at 6 k-points) on 4 vCPUs (AMD EPYC).", "Together these used 96 vCPU-seconds."]}}